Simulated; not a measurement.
{"formula": "Sr2TaN3", "space_group": "C2/c", "property": "lattice thermal conductivity", "of": {"temperature_K": 600}, "method": {"name": "the phonons' Boltzmann equation with three-phonon, four-phonon and isotope scattering, and wave-like tunnelling between branches, on forces from r²SCAN", "program": "The DFT code, phono3py 4.13 and FourPhonon 1.3, with our own scripts for the force constants", "known_error": "In our test of r²SCAN near 300 K on 7 crystals with such strongly damped phonons, it was typically a factor of 1.4 from the measured value, and mostly too low."}, "notes": ["The conductivity is a mean over directions, for the perfect lattice as it is at 0 K, whether or not that survives to this temperature.", "The force constants were fitted to the forces in 70 randomly displaced supercells, with Born charges found by perturbation theory with r²SCAN.", "The strongest bonds set the cubic forces' share, which says little of a loosely held atom.", "The carriers' medians are weighted by the heat that each mode carries, and that of the free path needn't be the product of the other two. These medians follow whichever modes still carry the heat, so more scattering can raise them.", "Branches are counted from the lowest at each wavevector.", "The phonons' mesh has 270 wavevectors, and a listed mode's share of the heat is that of all its equivalent wavevectors together. The modes nearest Γ also stand for the longer waves that the mesh misses, so their shares, and those of the lowest frequencies, depend on the mesh. The four-phonon rates are sampled at random, so the lifetime and share of a mode that is scattered mostly that way can be far off.", "Tunnelling between branches is in the conductivity, and is left out of the shares of the heat and of the medians.", "The grains' walls are taken to scatter every phonon. The values by axis within one grain have the bulk crystal's tunnelling.", "An element's sites are numbered in the order in which the structure lists them.", "Wavevectors q are in the reciprocal axes of the conventional cell.", "The values leave out spin–orbit coupling.", "The remaining notes are on the crystal's structure and ground state.", "The gap in r²SCAN is typically 20 to 30% too narrow, by our tests."], "caution": "Some of these results are doubtful; see the notes after them.", "values": {"conductivity_W_per_m_K": 1.3, "conductivity_by_axis_W_per_m_K": {"a": 1.6, "b": 1.2, "c": 1.2}, "isotopically_pure_conductivity_W_per_m_K": 1.3, "conductivity_in_100_nm_grains_W_per_m_K": 1.2, "conductivity_by_axis_within_one_100_nm_grain_W_per_m_K": {"a": 1.4, "b": 1.1, "c": 1.1}, "frequency_below_which_heat_is_carried_in_100_nm_grains_cm-1": {"50%": 56, "90%": 272}, "percent_of_heat_by_the_lowest_three_branches_in_100_nm_grains": 51, "lattice_thermal_diffusivity_mm2_per_s": 0.62, "isochoric_heat_capacity_MJ_per_m3_K": 2.18, "heat_carriers": {"median_free_path_nm": 7.1, "median_speed_km_per_s": 2.2, "median_lifetime_ps": 3.1, "percent_of_heat_capacity_that_carries_half_the_heat": 0.92}, "frequency_below_which_heat_is_carried_cm-1": {"50%": 48, "90%": 230}, "percent_of_heat_by_frequency_cm-1": {"0 to 50": 51, "50 to 100": 27, "100 to 150": 7, "150 to 200": 3, "200 to 250": 2, "250 to 300": 2, "300 to 350": 2, "350 to 400": 1, "over 400": 4}, "percent_of_heat_by_branch": {"1": 18, "2": 25, "3": 14, "4": 7, "5": 6, "6": 2, "7 to 72": 28}, "modes_that_carry_the_most_heat": [{"branch": 3, "at": "q = (0, 1/5, 0)", "equivalent_wavevectors": 2, "frequency_cm-1": 29, "speed_km_per_s": 4.8, "lifetime_ps": 13, "percent_of_heat": 3.8}, {"branch": 3, "at": "q = (1/9, 0, 0)", "equivalent_wavevectors": 2, "frequency_cm-1": 28, "speed_km_per_s": 4.3, "lifetime_ps": 15, "percent_of_heat": 3.5}, {"branch": 2, "at": "q = (1/9, 0, 0)", "equivalent_wavevectors": 2, "frequency_cm-1": 16, "speed_km_per_s": 2.8, "lifetime_ps": 32, "percent_of_heat": 3.2}, {"branch": 1, "at": "q = (1/9, 1/5, 0)", "equivalent_wavevectors": 4, "frequency_cm-1": 22, "speed_km_per_s": 2.7, "lifetime_ps": 16, "percent_of_heat": 2.7}, {"branch": 2, "at": "q = (1/9, 1/5, 0)", "equivalent_wavevectors": 4, "frequency_cm-1": 24, "speed_km_per_s": 2.7, "lifetime_ps": 14, "percent_of_heat": 2.3}, {"branch": 2, "at": "q = (0, 0, 1/3)", "equivalent_wavevectors": 2, "frequency_cm-1": 22, "speed_km_per_s": 2.6, "lifetime_ps": 14, "percent_of_heat": 1.9}, {"branch": 1, "at": "q = (0, 0, 1/3)", "equivalent_wavevectors": 2, "frequency_cm-1": 22, "speed_km_per_s": 2.5, "lifetime_ps": 14, "percent_of_heat": 1.8}, {"branch": 2, "at": "q = (0, 1/5, 0)", "equivalent_wavevectors": 2, "frequency_cm-1": 15, "speed_km_per_s": 2.6, "lifetime_ps": 22, "percent_of_heat": 1.8}], "heat_capacity_weighted_anharmonic_linewidth_percent_of_frequency": 5.9, "cubic_forces_at_classical_thermal_displacements_percent_of_harmonic": 21, "four_phonon_percent_of_heat_carrying_phonons_scattering": 17, "tunnelling_percent_of_conductivity": 36}, "structure": {"cell": {"a": 6.014, "b": 11.276, "c": 12.593, "beta": 92.23}, "sites": [["Sr", "8f", 0.2309, 0.116, 0.4234], ["Sr", "8f", 0.2445, 0.2013, 0.8594], ["Ta", "8f", 0.2347, 0.4982, 0.3364], ["N", "4e", 0, 0.5822, 0.25], ["N", "4e", 0, 0.9999, 0.25], ["N", "8f", 0.1714, 0.3373, 0.3745], ["N", "8f", 0.2117, 0.0934, 0.0411]], "relaxed_in": "r²SCAN", "starting_structure": "a measured one from the Crystallography Open Database"}, "ground_state": {"method": "r²SCAN", "program": "dft", "energy_above_hull_meV_per_atom": 0, "magnetic_order": "none"}, "notes_on_the_results": {"notes": ["The conductivity would be 13% higher without four-phonon scattering, and unchanged in the relaxation-time approximation.", "Our own correction for the longest sound waves, which phono3py's mesh samples poorly, gives 8% of the conductivity.", "Tunnelling isn't calculated again for the mean values without four-phonon scattering, with one isotope of each element and in grains, but is held at 0.48 W/(m K).", "By the fitted force constants, the lowest optical mode at Γ is 43 cm⁻¹, moving the atoms mostly along a, with 54% of its kinetic energy on Ta, 34% on Sr (25% on Sr1) and 13% on N; and the lowest mode of the waves that double the cell, at q = (0, 0, 1/2), is 31 cm⁻¹, moving the atoms mostly along a, with 49% of its kinetic energy on Ta, 41% on Sr (24% on Sr1 and 17% on Sr2) and 10% on N. Under 40 cm⁻¹ the fit can be off by tens of cm⁻¹, and can hide a weak instability.", "At 600 K its phonons are strongly damped. Heat then also shifts their frequencies, which is left out, and can change the value by a third or more.", "A separate calculation of its harmonic spectrum, by frozen waves, found no imaginary mode at its own wavevectors.", "The remaining notes are on the crystal's structure and ground state.", "An estimate puts this formula's other structure higher. It rests on a stored DFT result in the DFT code's r²SCAN+rVV10, shifted by a fit to the scale of the DFT code's r²SCAN. Only the shift depends on a structure that a learned potential relaxed."]}, "run_times": {"this_property": ["Drawing of randomly displaced supercells: 2 s on 4 vCPUs (Intel Xeon).", "r²SCAN single point, 66 runs: from 10 s (96 atoms, 2 k-points) to 50 s (120 atoms, 6 k-points) on 16 vCPUs, summing to 19 min.", "r²SCAN single point, 8 runs (72 atoms, 2 k-points): 20 to 24 s each on 4 vCPUs (AMD EPYC), summing to 2.9 min.", "r²SCAN DFPT permittivity and Born charges with their ground state (24 atoms, 40 k-points, further k-points of its own for the field's response): 41 s on 16 vCPUs (AMD EPYC).", "phono3py and FourPhonon, phonon Boltzmann transport with three-phonon scattering and randomly sampled four-phonon processes, after a fit of force constants to given forces (24 atoms, 270 three-phonon q-points): 9.1 min on 16 vCPUs (AMD EPYC).", "Together these used 7.8 vCPU-hours."]}}